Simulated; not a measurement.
{"formula": "La2FeIr3As4", "space_group": "P-4m2", "property": "relaxed structure and formation energy", "method": {"name": "r²SCAN", "program": "dft", "known_error": "On magnetic metals in our tests, it missed measured formation enthalpies by 0.08 eV per atom and volumes by 2% on average. Its competing phases and elements may have used any of our builds. Put on one zero, their energies agreed within 0.13 meV per atom in nine of ten, but about one magnetic run in fifty ended in another state."}, "notes": ["A learned potential took the relaxation's first steps, and DFT finished it. No distortion of lower symmetry was looked for, except any that an order of spins or orbitals brings, so the crystal may be unstable against one.", "The values with spin–orbit coupling rest on a further run, with no atom moved and the spins started along c. All the others leave it out.", "The hull is built from a list of measured and predicted phases of these elements, in the same method. Most of those were relaxed by a learned potential and then loosely by DFT, which in a few left the potential's cell as it was.", "In our tests the cohesive energies of 22 transition metals missed by 0.4 eV per atom on average, and a compound carries its elements' errors in proportion.", "The states at the Fermi level are averaged over about 0.1 eV.", "A label such as Ir1 counts that element's sites, in the structure's order.", "Our list of phases has no other structure of this formula, so none was compared.", "r²SCAN puts the magnetic metals Cr, Fe and Co too low in energy beside many of their compounds, so one that has been made can seem unstable, most of all where that element is among its competing phases. In our tests, the formation energies of CoSb, Co₂P, Zr₂Co, HfCo₂, FeGe, FeSi and Cr₃Si lay about 0.1 to 0.2 eV per atom above measured ones, but those of Pt's alloys with Cr or Fe (CrPt₃, FePt, FePt₃ and Fe₃Pt) lay about as far below.", "r²SCAN can give a metal moments that are too large, or that the real one lacks, and can choose the wrong order."], "values": {"formation_energy_eV_per_atom": -0.845, "energy_above_hull_meV_per_atom": 100, "cohesive_energy_eV_per_atom": 5.38, "band_gap_eV": 0.0, "states_at_fermi_level_per_eV_per_atom": 0.43, "unenhanced_sommerfeld_coefficient_mJ_per_K2_per_mol_of_atoms": 1.01, "density_g_per_cm3": 10.71, "volume_Å3_per_atom": 18.76, "magnetic_order": "antiferromagnetic", "kind_of_order_is_decided_in_this_method": true, "net_moment_μB_per_formula_unit": 0.0, "formation_energy_with_spin_orbit_eV_per_atom": -0.835, "band_gap_with_spin_orbit_eV": 0.0, "states_at_fermi_level_with_spin_orbit_per_eV_per_atom": 0.45, "dimensions_of_bonding": 3, "is_polar": false, "nearest_neighbours_Å": {"Ir–As": 2.46, "Fe–As": 2.53, "La–As": 3.24}, "neighbours": {"La": "8 As (4 at 3.24 and 4 at 3.33 Å), 7 Ir (6 at 3.34 and 1 at 3.52 Å) and 2 Fe at 3.34 Å [1 more As at 3.80 Å]", "Fe": "4 As at 2.53 Å, 4 Ir at 3.09 Å and 4 La at 3.34 Å [FeAs₄ tetrahedron, angles 105 to 120°]", "Ir1": "4 As at 2.53 Å, 4 Fe at 3.09 Å and 4 La at 3.34 Å [IrAs₄ tetrahedron, angles 105 to 120°]", "Ir2": "5 As (4 at 2.46 and 1 at 2.51 Å) and 5 La (4 at 3.34 and 1 at 3.52 Å) [distorted IrAs₅ square pyramid]", "As1 and As2": "4 Ir at 2.46 Å and 4 La at 3.24 Å", "As3": "3 Ir (1 at 2.51 and 2 at 2.53 Å), 2 Fe at 2.53 Å and 4 La at 3.33 Å"}, "shortest_distances_of_other_pairs_Å": {"Ir–Ir": 3.83}, "lowest_mixture_of_other_formulas": [{"formula": "LaAs", "space_group": "Fm-3m", "share_of_atoms": 0.4, "formation_energy_eV_per_atom": -1.838, "structure_is_from": "the Materials Project"}, {"formula": "IrAs2", "space_group": "P2_1/c", "share_of_atoms": 0.3, "formation_energy_eV_per_atom": -0.555, "structure_is_from": "the Materials Project"}, {"formula": "FeIr", "space_group": "Pm-3m", "share_of_atoms": 0.167, "formation_energy_eV_per_atom": -0.2, "structure_is_by_analogy": true}, {"formula": "FeIr7", "space_group": "Fm-3m", "share_of_atoms": 0.133, "formation_energy_eV_per_atom": -0.071, "structure_is_from": "Alexandria"}], "energy_above_that_mixture_meV_per_atom": 100}, "structure": {"cell": {"a": 4.368, "c": 9.831}, "sites": [["La", "2g", 0, 0.5, 0.2566], ["Fe", "1a", 0, 0, 0], ["Ir", "1b", 0.5, 0.5, 0], ["Ir", "2g", 0, 0.5, 0.6151], ["As", "1c", 0.5, 0.5, 0.5], ["As", "1d", 0, 0, 0.5], ["As", "2g", 0, 0.5, 0.8705]], "relaxed_in": "r²SCAN", "before_relaxation": {"source": "a calculated one from the Alexandria database", "space_group": "P-4m2", "cell": {"a": 4.366, "c": 9.889}, "sites": [["La", "2g", 0, 0.5, 0.2528], ["Fe", "1a", 0, 0, 0], ["Ir", "1b", 0.5, 0.5, 0], ["Ir", "2g", 0, 0.5, 0.6203], ["As", "1c", 0.5, 0.5, 0.5], ["As", "1d", 0, 0, 0.5], ["As", "2g", 0, 0.5, 0.8728]]}}, "notes_on_the_results": {"notes": ["Through its 8 As, La shares faces with 4 La and 5 Ir, edges with 4 La, 2 Fe and 2 Ir, and corners with 4 La, 4 Fe and 8 Ir. Through its 4 As, Fe shares edges with 4 La and 4 Ir, and corners with 8 La, 4 Fe (Fe–As–Fe 120°) and 4 Ir. Through its 4 As, Ir1 shares edges with 4 La and 4 Fe, and corners with 8 La and 8 Ir (Ir–As–Ir 120°). Through its 5 As, Ir2 shares faces with 5 La, edges with 4 Ir, and corners with 4 La, 2 Fe and 6 Ir (Ir–As–Ir 120 to 125°).", "The formation energy is relative to double hcp La, ferromagnetic bcc Fe, fcc Ir and black As (not its usual form)."]}, "run_times": {"relaxation_and_ground_state": ["The learned potential PET-OMat, first guess at the structure, which DFT may not use (10 atoms): 9 s on 4 vCPUs (AMD EPYC).", "r²SCAN single point, 6 runs (10 atoms): from 13 s (192 k-points, light settings) to 33 s (256 k-points, spin-polarised, light settings) on 4 vCPUs (AMD EPYC), summing to 2.4 min.", "r²SCAN single point, 7 runs (spin-polarised): from 14 s (20 atoms, 98 k-points, light settings) to 44 s (20 atoms, 243 k-points) on 16 vCPUs (AMD EPYC), summing to 2.7 min.", "r²SCAN relaxation, 2 runs (spin-polarised, 5 steps): 20 s (10 atoms, 196 k-points) and 25 s (20 atoms, 100 k-points) on 16 vCPUs (AMD EPYC).", "r²SCAN single point with band energies (20 atoms, 243 k-points, bands at 65 k-points, spin-polarised): 83 s on 16 vCPUs (AMD EPYC).", "r²SCAN single point with density of states (20 atoms, 75 k-points, 600-point k-mesh for the density of states, spin-polarised): 51 s on 16 vCPUs (AMD EPYC).", "r²SCAN+SOC single point with density of states (20 atoms, 75 k-points, 600-point k-mesh for the density of states): 99 s on 16 vCPUs (AMD EPYC).", "Together these used 2.1 vCPU-hours."]}}